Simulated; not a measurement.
{"step": "SiH2I2* → SiH2I* + I*", "covered_by": "Si*, 12 in the cell, or 8.9 a nm²", "face": "Mo₃Si(110)", "about": "Part of a network of reactions for the thermal atomic layer deposition of Mo3Si on itself. The slab was cut from the crystal at rev-vdW-DF2's lattice (a = 4.891 Å), and is 6.7 Å thick, with its lowest 44% of atoms held and Si outermost. In rev-vdW-DF2 it had the lowest surface energy of 15 endings of 5 low-index faces that aren't polar, each in its smallest cell, at chemical potentials midway between those of the film's equilibria with its two neighbouring solids. In rev-vdW-DF2's tests of this slab with Cl, CO and an adatom, a finer k-mesh than the energies' moved an energy of adsorption by up to 0.008 eV (0.5%), a wider cell (where the site was the same) by 0.005 eV (0.3%), and more held layers by 0.05 eV (3.1%), where the percentages are of those energies' mean size.", "method": "Plane-wave PAW DFT in our DFT code. rev-vdW-DF2 made the structures and vibrations, from starts that learned potentials proposed, and r²SCAN+rVV10, optB88-vdW and RPBE are single points on those structures. optB88-vdW is close kin to rev-vdW-DF2, so their agreement shows little. RPBE has no dispersion, so it binds large fragments too weakly, to the slab and to each other. A star marks what is adsorbed. Energies are electronic, with no zero-point energy unless they say so. PET-MAD ran with D3 dispersion. The slab is Mo48Si24, with its lowest 32 atoms held, in a cell of 1.35 nm² by 25 Å, with a dipole correction. Its k-mesh is 2×2 shifted for structures and 3×3 shifted for energies, which are extrapolated from a Gaussian smearing of 0.2 eV. Each energy had a search for lower electronic states. rev-vdW-DF2's also tested for a magnet, and the other methods have spin only where it found one. In a bond or a structure the slab's atoms are marked (s) and the layer's (l), and z is from the slab's highest atom under the layer alone. Atoms count as bonded within 1.22 times the sum of their covalent radii plus 0.1 Å, and hollows of different stacking aren't told apart. Wavenumbers are with the slab held still, so by the reduced mass the stretch of a bond to one of its atoms is too low, by up to about half where that atom is much the lighter. The layer is held still too, so the stretch of a heavy atom's bond to one of its light atoms can be several times too low. The layer serves as the surface. Its atoms stay near their places in the lowest arrangement found in which all touch the slab, and none of the slab's moves by over about 1.8 Å. Each energy is taken against that layer alone. Whatever the equation names is added to the whole layer. Whether such a layer would form, or last at a process's temperature, isn't tested here. Each reactant and product is at its lowest found, in a cell of its own with the whole layer. But SiH2I2* was sought by landing the free molecule, so a lower form may lie behind a barrier. A path may pass through such a form, and the values still count from the given one.", "the_layer_alone_in_rev-vdW-DF2": {"copies_by_their_bonds": {"Si to 3 Mo and 2 Si": 6, "Si to 2 Mo and 2 Si": 4, "Si to 3 Mo and 1 Si": 2}, "contacts_of_bonding_length_between_copies": {"Si–Si": 9}}, "search": "The learned potential PET-MAD began 18 scans and 40 guesses with the bonds half made, and refined the lowest. DFT tried 3 of its lowest paths, and a lower one may exist. Moves between sites are taken to be faster than the step.", "known_errors": ["Against 15 barriers of small molecules on Ru, Rh, Ir and NiAl, derived from measurements (three are those of functionals that match molecular beams, one of them RPBE), the mean absolute error was 0.41 eV (46% of the mean size) in rev-vdW-DF2, 0.50 (55%) in r²SCAN+rVV10, 0.35 (39%) in optB88-vdW and 0.16 (18%) in RPBE. On average rev-vdW-DF2 put the 7 from the gas 0.56 eV (77%) too low, the 5 splittings on the surface 0.29 eV (31%) too low and the 3 recombinations 0.28 eV (22%) too high. In rev-vdW-DF2, 29 differences between them of over 0.2 eV (0.87 on average) were 58% off, and 86% had the right sign. So rev-vdW-DF2 missed our pass mark (0.2 eV and 25%, with differences under 50% off and 85% right in sign). RPBE met it. Trends between faces are barely tested. No measured case had a halogen, a precursor or a large ligand, or was on Mo or a silicide.", "That check is of clean faces. Among spectators only two values were checked, water's binding among O on Ru and CO's barrier to burning among O on Rh (with 0.44 of a layer, against the measured 0.5), and the mean absolute error was 0.18 eV (20% of the mean size) in rev-vdW-DF2, 0.33 (37%) in r²SCAN+rVV10, 0.18 (21%) in optB88-vdW and 0.27 (30%) in RPBE. These are too few for a pass.", "A lower arrangement may exist. A fragment that is no step's reactant has seldom had such a start.", "Of 161 random states and tops on covered faces, a search twice as long from another seed found one lower by over 0.1 eV for 29 (18%), by 1.12 eV at most, and only a higher one for 25. It found one for 1 of the 2 that had none.", "In 14 random cases with no spin in the narrower cells, VASP's r²SCAN+rVV10 gave the saddles' heights over their two ends within 0.008 eV of this program's on average (1.0% of their mean size), and 0.04 eV at worst."], "outcome": "The top is a saddle that was converged on DFT's forces, with a negative curvature along its mode. DFT relaxations from its two sides gave the structures before and after it. Those could stop at 0.05 eV/Å, so either may be a shelf and no true minimum. It's the highest point of a path of several stages, not all of which DFT followed.", "top_above_the_reactants_eV": {"covered": {"rev-vdW-DF2": 0.25, "r²SCAN+rVV10": 0.32, "optB88-vdW": 0.35, "RPBE": 0.61, "range": "0.36 eV, 94% of their mean size (0.10 eV without RPBE)"}, "clean": {"rev-vdW-DF2": 0.15, "r²SCAN+rVV10": 0.14, "optB88-vdW": 0.16, "RPBE": 0.19}}, "top_above_the_free_molecule_eV": {"covered": {"rev-vdW-DF2": -0.4, "r²SCAN+rVV10": -0.33, "optB88-vdW": -0.41, "RPBE": 0.87, "range": "1.28 eV, 255% of their mean size (0.08 eV without RPBE)", "signs": "differ, but only by RPBE's"}, "clean": {"rev-vdW-DF2": -1.72, "r²SCAN+rVV10": -1.83, "optB88-vdW": -1.58, "RPBE": -0.72}}, "top_above_the_products_eV": {"covered": {"rev-vdW-DF2": 1.37, "r²SCAN+rVV10": 1.54, "optB88-vdW": 1.29, "RPBE": 1.44, "range": "0.25 eV, 18% of their mean size (0.25 eV without RPBE)"}, "clean": {"rev-vdW-DF2": 0.39, "r²SCAN+rVV10": 0.22, "optB88-vdW": 0.53, "RPBE": 0.25}}, "reaction_energy_eV": {"covered": {"rev-vdW-DF2": -1.12, "r²SCAN+rVV10": -1.22, "optB88-vdW": -0.93, "RPBE": -0.84, "range": "0.38 eV, 37% of their mean size (0.29 eV without RPBE)", "signs": "agree"}, "clean": {"rev-vdW-DF2": -0.24, "r²SCAN+rVV10": -0.08, "optB88-vdW": -0.37, "RPBE": -0.06}}, "rise_of_the_top_from_the_clean_face_eV": {"rev-vdW-DF2": 1.33, "r²SCAN+rVV10": 1.5, "optB88-vdW": 1.18, "RPBE": 1.59, "range": "0.41 eV, 29% of their mean size (0.32 eV without RPBE)", "signs": "agree"}, "rates": {"about": "By transition-state theory, at kT/h over the highest in free energy of the top and the two sides, with no tunnelling, diffusion or count of equivalent paths. Where two fragments meet, a constant is per site, and is to be multiplied by both coverages. The adsorbate's atoms vibrate harmonically on a rigid slab, with imaginary modes and those under 50 cm⁻¹ raised to that, which understates the entropy of what is loosely bound. They leave out the layer's own vibrations and the entropy of its arrangements.", "°C": [200, 300, 400], "forward": {"rev-vdW-DF2_zero_point_change_to_the_top_eV": -0.04, "rev-vdW-DF2_prefactor_over_the_top_at_300_°C_per_s": "4.1e+11", "log10_rate_constant_per_s": {"rev-vdW-DF2": [9.3, 9.7, 10.0], "r²SCAN+rVV10": [8.6, 9.1, 9.5], "optB88-vdW": [8.2, 8.8, 9.2], "RPBE": [5.5, 6.6, 7.3], "range": [3.8, 3.1, 2.7], "range_without_RPBE": [1.1, 0.9, 0.8]}}, "backward": {"rev-vdW-DF2_zero_point_change_to_the_top_eV": -0.01, "rev-vdW-DF2_prefactor_over_the_top_at_300_°C_per_s": "2.7e+12", "log10_rate_constant_per_s": {"rev-vdW-DF2": [-2.1, 0.5, 2.3], "r²SCAN+rVV10": [-3.8, -1.0, 1.0], "optB88-vdW": [-1.2, 1.2, 2.9], "RPBE": [-2.8, -0.1, 1.7], "range": [2.6, 2.2, 1.9], "range_without_RPBE": [2.6, 2.2, 1.9]}}, "from_the_gas": {"about": "Of an ideal gas that is trapped at every collision, and then either leaves or takes this step, on 15 sites a nm².", "collisions_per_site_and_s_at_10_Pa": [4800.0, 4400.0, 4000.0], "log10_chance_per_collision": {"rev-vdW-DF2": [-1.1, -1.7, -2.1], "r²SCAN+rVV10": [-1.9, -2.3, -2.6], "optB88-vdW": [-1.0, -1.6, -2.0], "RPBE": [-14.6, -12.9, -11.6], "range": [13.6, 11.3, 9.6], "range_without_RPBE": [0.9, 0.7, 0.6]}}}, "in_rev-vdW-DF2": {"apart": {"SiH2I2*": "no bond to the slab", "I*": "I to 1 Si", "SiH2I*": "Si to 2 Mo and 2 Si; H to 1 Mo"}, "along_the_path": {"before": {"eV_against_the_top_on_the_structures_mesh": -0.14, "parting_Si2–I5_Å": 2.6, "bonded": "Si to 1 Mo and 1 Si; H to 1 Mo"}, "top": {"eV_against_the_top_on_the_structures_mesh": 0.0, "parting_Si2–I5_Å": 2.98, "bonded": "Si to 1 Mo and 1 Si; H to 1 Mo; I to 1 Si"}, "after": {"eV_against_the_top_on_the_structures_mesh": -0.29, "parting_Si2–I5_Å": 5.76, "bonded": "Si to 1 Mo and 1 Si; H to 1 Mo; I to 1 Si"}}, "at_the_top": {"bonds_to_the_slab_Å": {"Si2–Si(l)": [2.4], "Si2–Mo(s)": [2.78], "H4–Mo(s)": [1.81], "I5–Si(l)": [2.81]}, "own_bonds_Å": {"I1–Si2": 2.51, "Si2–H3": 1.49, "Si2–H4": 1.67, "Si2–I5": 2.98}, "bader_charge_e": -0.31, "bader_charges_e": {"I1": -0.4, "Si2": 1.58, "H3": -0.61, "H4": -0.53, "I5": -0.36}, "work_function_eV": {"the_layer_alone": 4.97, "with_it": 5.07}, "wavenumbers_cm-1": "13i 27 30 66 78 88 152 230 313 406 620 690 1156 1494 2145", "structure_Å": "I1 0.00 0.00 3.99; Si2 0.69 -1.70 2.28; H3 1.74 -2.55 2.89; H4 -0.09 -2.62 1.13; I5 -1.35 -3.52 3.46; Mo(s) 0.43 -1.99 -0.48; Si(l) 1.81 -0.14 0.83; Si(l) -3.03 -3.95 1.25"}}, "notes": ["SiH2I2* is bound differently on the clean face (Si to 2 Mo and 2 Si; H to 1 Mo (×2)), so the two faces' values are of unlike states.", "SiH2I2* is taken as it lands from the gas, with no full bond from its Si to the slab. A form with one may be much lower, and may be the one in which it lands on another face.", "In RPBE the reactant lies above the free molecule at this structure, so barriers and rates from that state mean little there."], "doubts": ["Some of these results are doubtful; see the notes after them."], "notes_on_the_results": {"doubts": ["In rev-vdW-DF2 2 of 5 starts of SiH2I2* on the clean face didn't stay as they were. The lowest of those became SiHI2* + H*, 0.04 eV below the given state, which may be short-lived.", "On PET-MAD 36 of 112 starts of SiH2I2* on the clean face broke up, so it may split as it lands. Its state is only the lowest that stayed whole.", "In rev-vdW-DF2 2 of 5 starts of SiH2I* on the clean face didn't stay as they were. The lowest of those became SiH2* + I*, 0.51 eV below the given state, which may be short-lived."]}, "run_times": ["a search for a fragment's layers with the learned potential PET-MAD (104 atoms): 2,033 s on 16 vCPUs (AMD EPYC).", "anneals by molecular dynamics, and relaxations with a learned potential, and not DFT (84 atoms): 94 s on one shared H100.", "relaxations with a learned potential, and not DFT (84 atoms): 1 s on one shared H100.", "rev-vdW-DF2 relaxation of a slab in our DFT code, 5 runs (84 atoms): 54 to 101 s each on 16 vCPUs (AMD EPYC).", "rev-vdW-DF2 single point on a slab in our DFT code, with a search for lower electronic states, 4 runs (84 to 89 atoms): 22 to 1,182 s each on 16 vCPUs (AMD EPYC, Intel Xeon).", "a search for a fragment's poses with the learned potential PET-MAD (89 atoms): 424 s on 16 vCPUs (AMD EPYC).", "a search for a step's saddles with the learned potential PET-MAD (89 atoms): 1,200 s on 16 vCPUs (AMD EPYC).", "rev-vdW-DF2 search for a saddle and its ends in our DFT code, with the learned potential PET-MAD choosing the steps (89 atoms): 999 s on 16 vCPUs (AMD EPYC).", "r²SCAN+rVV10 single point on a slab in our DFT code, with a search for lower electronic states, 2 runs (84 to 89 atoms): 233 to 450 s each on 16 vCPUs (Intel Xeon).", "optB88-vdW single point on a slab in our DFT code, with a search for lower electronic states, 2 runs (84 to 89 atoms): 58 to 70 s each on 16 vCPUs (AMD EPYC, Intel Xeon).", "RPBE single point on a slab in our DFT code, with a search for lower electronic states, 2 runs (84 to 89 atoms): 54 to 61 s each on 16 vCPUs (Intel Xeon).", "rev-vdW-DF2 force constants of an adsorbate by finite differences in our DFT code (89 atoms): 607 s on 16 vCPUs (Intel Xeon)."]}